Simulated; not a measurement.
{"formula": "ScAg2Zn", "space_group": "F-43m", "property": "plasma frequency and Fermi velocity", "method": {"name": "r²SCAN", "program": "The DFT code and BoltzTraP2 26.3.1", "known_error": "In our tests on 28 metals, its plasma frequencies missed the measured ones by 13% in the median and were mostly too high, most of all in the magnets Fe and FeSn, at 1.7 and 2.6 times the measured."}, "notes": ["BoltzTraP2 interpolated the bands from 256 irreducible k-points. The sums over the Fermi surface are at 300 K, without spin–orbit coupling. The plasma frequency is Drude's, unscreened. All electrons are taken to have one mean free path λ, which isn't calculated. Correlations that make electrons heavier are left out."], "structure": {"cell": {"a": 6.533}, "sites": [["Sc", "4a", 0, 0, 0], ["Ag", "4b", 0.5, 0.5, 0.5], ["Ag", "4c", 0.25, 0.25, 0.25], ["Zn", "4d", 0.75, 0.75, 0.75]], "relaxed_in": "r²SCAN", "starting_structure": "a calculated one from the Open Quantum Materials Database"}, "values": {"plasma_frequency_eV": 5.37, "rms_fermi_velocity_1e5_m_per_s": 5.32, "resistivity_times_mean_free_path_1e-16_ohm_m2": 10.1}, "ground_state": {"method": "r²SCAN", "program": "dft", "energy_above_hull_meV_per_atom": 85, "magnetic_order": "none"}, "notes_on_the_results": {"notes": ["On their own k-mesh, these sums have 0.68 states per eV and atom at the Fermi level.", "The remaining notes are on the crystal's structure and ground state.", "Another structure of this formula, one built by analogy with a form of ScMgAg₂, in space group Fm-3m, lies 21 meV per atom below the crystal."]}, "run_times": {"this_property": ["r²SCAN single point with band energies, 5 runs (4 atoms, 9×9×9 k-mesh): from 7 s (bands at 45 k-points) to 17 s (bands at 320 k-points) on 4 vCPUs, summing to 56 s.", "BoltzTraP2, band interpolation and Boltzmann transport, 3 runs (4 atoms, 4 bands): from 7 s (104 irreducible k-points) to 11 s (256 irreducible k-points) on 4 vCPUs (AMD EPYC), summing to 26 s.", "Together these used 5.5 vCPU-minutes."]}}